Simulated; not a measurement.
{"formula": "Ir2Sn3", "space_group": "C2/c", "property": "optical response and colour of a metal", "method": {"name": "r²SCAN", "program": "dft", "known_error": "In our tests on 21 metals, its reflectance near 633 nm missed the measured one by 4 percentage points in the median, but by 19 to 28 in copper, TiN and AuAl₂, and in an earlier test by 38 in VN."}, "notes": ["The spectrum is that of independent particles, without local fields or spin–orbit coupling. The free electrons' damping isn't calculated, but taken as 0.1 eV. The transitions between bands are smeared by 0.1 eV, and their lifetimes, which would smooth peaks and dips, are left out.", "A reflectance is a flat surface's at normal incidence, and the colour is that of its mirror reflection in daylight. They and ε are means over polarisations. The film is free-standing and has that mean ε, and the sunlight is AM1.5G. The sphere is far smaller than the wavelength, and a value for a range is a mean over photon energy.", "The lowest plasmon is taken as the first energy at which ε₁ rises through zero with an ε₂ under 2, or under 5 if that zero is sharp. The strongest peak of energy loss can lie far higher. Over 8 eV ε₁ often grazes zero, so the plasmon can be many eV wide, and another zero could have counted. Its energy hasn't been tested against measurement."], "values": {"unscreened_plasma_energy_of_free_electrons_eV": 2.72, "least_unscreened_plasma_energy_over_polarisations_eV": 2.45, "polarisation_of_plasmon_and_onset": "in the direction in which the crystal conducts best", "lowest_plasmon_eV": 16.06, "interband_onset_eV": null, "reflectance_percent": {"450 nm": 45, "550 nm": 48, "633 nm": 47, "650 nm": 47}, "permittivity_at_633_nm": {"ε1": 9.4, "ε2": 16}, "interband_ε2": {"0.5 eV": 19, "0.75 eV": 24, "1 eV": 25, "1.25 eV": 18, "1.5 eV": 20, "2 eV": 16, "3 eV": 16, "5 eV": 12}, "colour_CIELAB": {"L*": 74, "a*": -2, "b*": 2, "C*": 2}, "sunlight_absorbed_by_an_opaque_piece_percent": 52, "daylight_through_a_10_nm_film_percent": 25, "width_of_hyperbolic_range_eV": 0.0, "absorption_of_a_small_sphere_in_water_um2_per_um3": {"400 to 700 nm": 11, "700 to 1350 nm": 4.3}, "mean_interband_ε2_from_800_to_2500_nm": 21}, "structure": {"cell": {"a": 11.915, "b": 6.108, "c": 7.192, "beta": 123.71}, "sites": [["Ir", "8f", 0.0723, 0.234, 0.4964], ["Sn", "4e", 0, 0.6019, 0.25], ["Sn", "8f", 0.1849, 0.0933, 0.2755]], "relaxed_in": "r²SCAN", "starting_structure": "a calculated one from the Alexandria database"}, "ground_state": {"method": "r²SCAN", "program": "dft", "energy_above_hull_meV_per_atom": 42, "magnetic_order": "none"}, "notes_on_the_results": {"notes": ["The free electrons' plasma energy is 2.72 eV (3.0 at 20° from a, 2.6 along b and 2.5 at 54° from c). The plasmon is given for light polarised in the direction in which the crystal conducts best. That polarisation's ε₁ first rises through zero at 0.55 eV, but with an ε₂ of 23 that is too damped to count as a plasmon. The lowest zero that is sharp, or has little loss, is the plasmon at 16.06 eV.", "Up to 8 eV, the mean ε₂ of the transitions between bands has a local peak of 27 at 0.9 eV. For light polarised in the direction in which the crystal conducts best, the ε₂ of the transitions between bands is already over 1 at 0.3 eV, the lowest energy that is looked at, so no onset is given. A clear window, in which it stays under 1 just above the plasmon, is looked for only where the plasmon lies under 5 eV.", "At 633 nm, depending on the polarisation, the reflectance runs from 42 to 49%, a contrast of 7 points.", "The absorption of a small sphere of it in water has no strong, clear peak between 0.5 and 5 eV, but rises to 44 μm² per μm³ by 5 eV. The sphere's plasmon needs ε₁ near −3.5 and a small ε₂.", "From 4.22 eV to 4.75 eV, ε₁ is negative for one polarisation and positive for another, and that is the widest of several such stretches. But to count as hyperbolic it has to be larger in size than ε₂ in both, and no such range is 0.05 eV wide. Within that stretch it comes nearest at 4.40 eV, where ε is −0.82 + 13i along b and 1.1 + 17i at 19° from c.", "The remaining notes are on the crystal's structure and ground state.", "Another structure of this formula, one from Alexandria in space group P6_3/mmc, lies 21 meV per atom below the crystal."]}, "run_times": {"this_property": ["r²SCAN single point with independent-particle optics (10 atoms, 288 k-points, 159 bands, k·p interpolation between the k-points): 64 s on 16 vCPUs (AMD EPYC)."]}}